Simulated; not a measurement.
{"formula": "Y2Ga3Sn3", "space_group": "Pmmm", "property": "relaxed structure and formation energy", "method": {"name": "r²SCAN", "program": "dft", "known_error": "On alloys and other crystals with few anions or none in our tests, it missed measured formation enthalpies by 0.05 eV per atom and volumes by 1.5% on average. Its competing phases and elements may have used any of our builds. Put on one zero, their energies agreed within 0.13 meV per atom in nine of ten, but about one magnetic run in fifty ended in another state."}, "notes": ["A learned potential took the relaxation's first steps, and DFT finished it. No distortion of lower symmetry was looked for, except any that an order of spins or orbitals brings, so the crystal may be unstable against one.", "The values with spin–orbit coupling rest on a further run, with no atom moved. All the others leave it out.", "The hull is built from a list of measured and predicted phases of these elements, in the same method. Most of those were relaxed by a learned potential and then loosely by DFT, which in a few left the potential's cell as it was.", "In our tests the cohesive energies of 22 transition metals missed by 0.4 eV per atom on average, and a compound carries its elements' errors in proportion.", "The states at the Fermi level are averaged over about 0.1 eV.", "A label such as Ga1 counts that element's sites, in the structure's order.", "The formation energy is relative to hcp Y (ferromagnetic in r²SCAN, unlike the real metal; the moments lower that metal by about 40 meV per Y atom), α-Ga and grey Sn.", "Our list of phases has no other structure of this formula, so none was compared.", "r²SCAN puts grey tin, the reference for Sn, about 0.1 eV per atom too far below white tin, the metal (against the real difference in Mehl et al., arXiv:2010.07168). So a metal's formation energy can be about 0.1 eV too high for each Sn atom, as our fit to measured intermetallics also finds, with a wide scatter. That changes its energy above the hull only where elemental Sn is a competing phase."], "values": {"formation_energy_eV_per_atom": -0.466, "energy_above_hull_meV_per_atom": 89, "cohesive_energy_eV_per_atom": 3.78, "band_gap_eV": 0.0, "states_at_fermi_level_per_eV_per_atom": 0.42, "unenhanced_sommerfeld_coefficient_mJ_per_K2_per_mol_of_atoms": 0.98, "density_g_per_cm3": 6.82, "volume_Å3_per_atom": 22.63, "magnetic_order": "none", "formation_energy_with_spin_orbit_eV_per_atom": -0.467, "band_gap_with_spin_orbit_eV": 0.0, "states_at_fermi_level_with_spin_orbit_per_eV_per_atom": 0.41, "dimensions_of_bonding": 3, "is_polar": false, "nearest_neighbours_Å": {"Ga–Sn": 3.05, "Ga–Ga": 3.09, "Sn–Sn": 3.1, "Y–Ga": 3.1}, "neighbours": {"Y": "6 Ga (4 at 3.10 and 2 at 3.14 Å) and 6 Sn (2 at 3.18, 2 at 3.26 and 2 at 3.30 Å) [cuboctahedron]", "Ga1": "4 Ga at 3.09 Å, 4 Sn at 3.10 Å and 4 Y at 3.14 Å [cuboctahedron]", "Ga2": "6 Sn (2 at 3.05, 2 at 3.36 and 2 at 3.40 Å), 2 Ga at 3.09 Å and 4 Y at 3.10 Å", "Sn1": "4 Sn at 3.10 Å, 4 Y at 3.26 Å and 4 Ga at 3.40 Å", "Sn2": "8 Ga (4 at 3.05 and 4 at 3.10 Å) and 4 Y at 3.18 Å [cuboctahedron]", "Sn3": "4 Sn at 3.10 Å, 4 Y at 3.30 Å and 4 Ga at 3.36 Å"}, "lowest_mixture_of_other_formulas": [{"formula": "YGa2", "space_group": "P6/mmm", "share_of_atoms": 0.562, "formation_energy_eV_per_atom": -0.773, "structure_is_from": "the Materials Project"}, {"formula": "Y2Sn5", "space_group": "Pmmn", "share_of_atoms": 0.219, "formation_energy_eV_per_atom": -0.549, "structure_is_by_analogy": true}, {"formula": "Sn", "share_of_atoms": 0.219}], "energy_above_that_mixture_meV_per_atom": 89}, "structure": {"cell": {"a": 4.32, "b": 4.436, "c": 9.445}, "sites": [["Y", "2q", 0, 0, 0.2418], ["Ga", "1b", 0.5, 0, 0], ["Ga", "2t", 0.5, 0.5, 0.2277], ["Sn", "1d", 0.5, 0, 0.5], ["Sn", "1e", 0, 0.5, 0], ["Sn", "1g", 0, 0.5, 0.5]], "relaxed_in": "r²SCAN", "before_relaxation": {"source": "a calculated one from the Alexandria database", "space_group": "Pmmm", "cell": {"a": 4.343, "b": 4.443, "c": 9.532}, "sites": [["Y", "2q", 0, 0, 0.2426], ["Ga", "1b", 0.5, 0, 0], ["Ga", "2t", 0.5, 0.5, 0.2325], ["Sn", "1d", 0.5, 0, 0.5], ["Sn", "1e", 0, 0.5, 0], ["Sn", "1g", 0, 0.5, 0.5]]}}, "notes_on_the_results": {"notes": ["No lower state came from starting with parallel or opposed spins."]}, "run_times": {"relaxation_and_ground_state": ["The learned potential PET-MAD, first guess at the structure, which DFT may not use (8 atoms): 13 s on 4 vCPUs (AMD EPYC).", "r²SCAN single point, 8 runs (8 atoms): from 8 s (180 k-points, light settings) to 21 s (180 k-points, spin-polarised, light settings) on 4 vCPUs (AMD EPYC), summing to 1.7 min.", "r²SCAN single point, 4 runs (16 atoms, spin-polarised, light settings): from 5 s (90 k-points) to 9 s (108 k-points) on 16 vCPUs (AMD EPYC), summing to 29 s.", "r²SCAN relaxation, 2 runs (8 atoms): 8 s (196 k-points, 6 steps) and 13 s (486 k-points, 4 steps) on 16 vCPUs (AMD EPYC).", "r²SCAN single point with band energies (8 atoms, 252 k-points, bands at 228 k-points): 9 s on 16 vCPUs (AMD EPYC).", "r²SCAN single point with density of states (8 atoms, 147 k-points, 1,176-point k-mesh for the density of states): 8 s on 16 vCPUs (AMD EPYC).", "r²SCAN+SOC single point with density of states (8 atoms, 147 k-points, 1,176-point k-mesh for the density of states): 29 s on 16 vCPUs (AMD EPYC).", "Together these used 33 vCPU-minutes."]}}